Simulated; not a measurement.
{"formula": "TaRhPd2", "space_group": "P4/mmm", "property": "optical response and colour of a metal", "method": {"name": "r²SCAN", "program": "dft", "known_error": "In our tests on 21 metals, its reflectance near 633 nm missed the measured one by 4 percentage points in the median, but by 19 to 28 in copper, TiN and AuAl₂, and in an earlier test by 38 in VN."}, "notes": ["The spectrum is that of independent particles, without local fields or spin–orbit coupling. The free electrons' damping isn't calculated, but taken as 0.1 eV. The transitions between bands are smeared by 0.1 eV, and their lifetimes, which would smooth peaks and dips, are left out.", "A reflectance is a flat surface's at normal incidence, and the colour is that of its mirror reflection in daylight. They and ε are means over polarisations. The film is free-standing and has that mean ε, and the sunlight is AM1.5G. The sphere is far smaller than the wavelength, and a value for a range is a mean over photon energy.", "The lowest plasmon is taken as the first energy at which ε₁ rises through zero with an ε₂ under 2, or under 5 if that zero is sharp. The strongest peak of energy loss can lie far higher. Over 8 eV ε₁ often grazes zero, so the plasmon can be many eV wide, and another zero could have counted. Its energy hasn't been tested against measurement."], "structure": {"cell": {"a": 3.836, "c": 4.057}, "sites": [["Ta", "1a", 0, 0, 0], ["Rh", "1c", 0.5, 0.5, 0], ["Pd", "2e", 0, 0.5, 0.5]], "relaxed_in": "r²SCAN", "starting_structure": "a calculated one from the Alexandria database"}, "values": {"unscreened_plasma_energy_of_free_electrons_eV": 3.04, "least_unscreened_plasma_energy_over_polarisations_eV": 2.95, "polarisation_of_plasmon_and_onset": "none, as they are those of the mean ε", "lowest_plasmon_eV": 9.47, "interband_onset_eV": null, "reflectance_percent": {"450 nm": 61, "550 nm": 62, "633 nm": 62, "650 nm": 62}, "permittivity_at_633_nm": {"ε1": 19, "ε2": 45}, "interband_ε2": {"0.5 eV": 8.9, "0.75 eV": 13, "1 eV": 19, "1.25 eV": 30, "1.5 eV": 37, "2 eV": 43, "3 eV": 33, "5 eV": 8.8}, "colour_CIELAB": {"L*": 83, "a*": -1, "b*": 0, "C*": 1}, "sunlight_absorbed_by_an_opaque_piece_percent": 41, "daylight_through_a_10_nm_film_percent": 9, "width_of_hyperbolic_range_eV": 0.0, "absorption_of_a_small_sphere_in_water_um2_per_um3": {"400 to 700 nm": 6.5, "700 to 1350 nm": 1.8}, "mean_interband_ε2_from_800_to_2500_nm": 22}, "ground_state": {"method": "r²SCAN", "program": "dft", "energy_above_hull_meV_per_atom": 27, "magnetic_order": "none"}, "notes_on_the_results": {"notes": ["The free electrons' plasma energy is 3.04 eV (2.9 across c and 3.2 along c). The mean ε₁ first rises through zero at 0.45 eV, but with an ε₂ of 18 that is too damped to count as a plasmon. The lowest zero that is sharp, or has little loss, is the plasmon at 9.47 eV.", "Up to 8 eV, the mean ε₂ of the transitions between bands has local peaks of 43 at 2.0 eV and 5.2 at 7.2 eV. It is already over 1 at 0.3 eV, the lowest energy that is looked at, so no onset is given. A clear window, in which it stays under 1 just above the plasmon, is looked for only where the plasmon lies under 5 eV.", "The absorption of a small sphere of it in water has no strong, clear peak between 0.5 and 5 eV, but rises to 47 μm² per μm³ by 5 eV. The sphere's plasmon needs ε₁ near −3.5 and a small ε₂.", "From 2.58 eV to 3.24 eV, ε₁ is negative for one polarisation and positive for another. But to count as hyperbolic it has to be larger in size than ε₂ in both, and no such range is 0.05 eV wide. Within that stretch it comes nearest at 2.97 eV, where ε is −5.5 + 36i across c and 4.1 + 28i along c."]}, "run_times": {"this_property": ["r²SCAN single point with independent-particle optics (4 atoms, 972 k-points, 486-point k-mesh for the optics, 74 bands, k·p interpolation between the k-points): 47 s on 4 vCPUs (AMD EPYC)."]}}